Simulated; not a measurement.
{"material": "amorphous Ni₆₃Si₂₈Cu₉", "nominal_atomic_percent": {"Cu": 9.0, "Ni": 63.0, "Si": 28.0}, "how_its_cells_were_made": "The learned potential PET-MAD-S 1.6 cooled 6 melts of about 100 atoms (starting temperature 1700 to 1900 K) at 18 to 62 K/ps, with its pressure corrected to DFT's, to 45% of their starting temperature, and then to 300 K in a few ps. VASP, in r²SCAN at one k-point, without spin, then relaxed each glass's atoms and volume at 0 K. So fast a quench leaves more disorder than a real glass has, and the composition may really crystallise or unmix.", "cell": "Number 4 of 6. One cell's values scatter about the glass's.", "atoms_in_the_cell": {"Cu": 10, "Ni": 64, "Si": 28}, "structure": {"method": "A learned potential's quench, relaxed in r²SCAN by VASP.", "cubic_cell_side_angstrom": 10.395, "positions_angstrom": {"Cu": [[7.75, 4.34, 1.52], [5.22, 1.66, 10.33], [0.35, 5.68, 5.88], [10.16, 2.75, 8.21], [5.91, 7.47, 2.9], [7.37, 1.38, 1.52], [9.77, 3.4, 5.6], [3.96, 0.92, 1.97], [6.35, 4.97, 3.43], [5.67, 2.36, 7.93]], "Ni": [[9.44, 6.69, 9.33], [5.68, 3.05, 1.92], [8.72, 7.12, 6.65], [2.42, 5.04, 0.1], [2.63, 2.61, 0.74], [1.71, 6.49, 1.85], [4.48, 0.28, 8.41], [2.88, 6.53, 8.54], [8.58, 0.71, 3.75], [4.33, 9.55, 0.3], [1.93, 1.49, 8.09], [6.93, 5.38, 7.61], [3.69, 0.99, 4.35], [9.79, 1.2, 6.28], [0.66, 7.46, 7.71], [10.1, 6.39, 3.42], [2.14, 6.47, 4.35], [8.05, 6.82, 1.97], [6.87, 7.6, 8.44], [3.16, 3.67, 8.61], [7.92, 3.23, 7.43], [6.07, 1.11, 3.62], [5.03, 5.81, 9.29], [8.83, 9.03, 8.03], [1.01, 4.19, 2.07], [3.52, 4.25, 2.4], [6.2, 3.57, 5.64], [10.12, 7.84, 1.19], [1.61, 1.64, 5.31], [8.28, 5.21, 5.09], [1.11, 9.75, 6.83], [0.31, 8.03, 5.28], [3.69, 8.78, 2.63], [8.91, 0.32, 10.16], [6.17, 7.87, 0.49], [2.72, 5.26, 6.56], [6.43, 3.87, 9.75], [0.25, 9.05, 9.58], [2.61, 9.01, 8.73], [1.94, 9.11, 0.89], [9.47, 2.66, 1.23], [7.11, 9.29, 3.8], [6.63, 10.05, 9.74], [3.65, 7.24, 0.5], [4.34, 7.4, 4.79], [2.52, 9.25, 4.83], [8.6, 9.51, 5.69], [8.97, 4.31, 9.7], [1.59, 0.21, 2.8], [7.94, 0.88, 7.81], [5.6, 0.78, 6.06], [4.77, 6.74, 7.07], [0.89, 4.99, 8.46], [0.77, 1.13, 0.0], [0.06, 2.13, 3.46], [7.76, 2.96, 3.62], [6.53, 8.13, 5.81], [5.53, 5.59, 1.28], [8.02, 9.4, 1.63], [9.62, 8.94, 3.28], [4.32, 9.03, 6.66], [3.74, 2.79, 6.18], [1.64, 4.07, 4.5], [4.19, 4.96, 4.74]], "Si": [[4.98, 9.52, 4.45], [9.2, 5.1, 7.5], [4.81, 4.49, 7.31], [4.38, 3.95, 0.23], [4.73, 8.16, 8.97], [7.28, 5.96, 10.11], [5.85, 9.85, 1.89], [2.87, 0.63, 10.05], [10.25, 0.43, 8.33], [8.3, 8.42, 10.13], [6.5, 9.64, 7.49], [3.85, 6.42, 2.74], [9.56, 4.21, 3.35], [6.16, 5.95, 5.51], [9.87, 5.59, 1.07], [0.75, 3.49, 10.25], [3.18, 0.52, 6.54], [9.89, 0.45, 1.82], [4.76, 2.94, 3.96], [1.38, 7.14, 10.02], [2.3, 2.41, 3.09], [8.31, 7.43, 4.41], [1.36, 8.28, 3.08], [7.67, 1.75, 5.62], [2.49, 7.56, 6.42], [7.84, 2.22, 9.68], [1.54, 3.41, 6.75], [0.27, 10.3, 4.71]]}}, "density": {"method": "The volume that VASP's r²SCAN gave after the learned potential's quench.", "known_error": "Against 31 measured amorphous metals it was 3% high on average, and its root-mean-square error in a change was 9%.", "g_per_cm3": 7.66}, "resistivity": {"method": "Calculated by the Kubo–Greenwood formula, in r²SCAN without spin, by our plane-wave PAW DFT code, at 500 eV on a shifted 3×3×3 mesh. The formula's delta function is broadened to a half-width of 0.1 eV at 1/e of its height. The conductivity is averaged over the axes. The structure is VASP's relaxed one, with no thermal motion, so the temperature enters only by the Fermi function. Spin–orbit coupling, localisation beyond the cell, and a real sample's impurities, voids and surfaces are left out.", "known_error": "It narrowly missed our bar on 93 measured amorphous metals with under 40% of Mn, Fe and Co. It was about 10% low on average, and the root-mean-square error of the logarithm was 26% (32% among films), against 53% for one constant. By a split made afterwards, the 71 that are based on transition metals give 21% against 28%, with 83% of clearly different pairs in the right order, where our bar is 85%. All ten that measure over 300 µΩ cm came out at 0.4 to 0.7 of that. Only one of the 93 held nitrogen, and none was a boride or phosphide of an early transition metal.", "cautions": ["Some of these results are doubtful; see the notes after them."], "at_300_k_microohm_cm": 103.0, "at_other_broadenings_microohm_cm": {"0.05 eV": 109.0, "0.2 eV": 113.0, "0.4 eV": 133.0}, "notes_on_the_results": {"cautions": ["In this cell, the program found no broadening at which the conductivity is level at 300 K.", "Among the checked alloys that were calculated at 100 to 200 µΩ cm, one constant did as well as this method (22%), so a small difference from another such alloy may not be real."]}}, "density_of_states": {"method": "Our sums over the same levels, in r²SCAN without spin, by our plane-wave PAW DFT code, each broadened by exp(−x²/s²) with s = 0.15 eV, and counting both spins.", "known_error": "It wasn't checked against measurements. A measured Sommerfeld coefficient is larger than the bare one, by the electrons' coupling to vibrations and spins.", "at_the_fermi_level_per_ev_and_atom": 0.55}, "run_times": ["r²SCAN ground state and Kubo–Greenwood sums in our DFT code (102 atoms): 169 s on 16 vCPUs (AMD EPYC)."]}